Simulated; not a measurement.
{"material": "amorphous Ta₀.₆Al₀.₄O₂.₁ on 4H-SiC", "family": "amorphous insulators on GaN and silicon carbide", "design": {"channel": "4H-SiC", "host": "Ta", "guest": "Al", "share": 0.4, "nitrogen": 0}, "what": "one periodic stack of amorphous Ta₀.₆Al₀.₄O₂.₁ and 4H-SiC(0001), with two interfaces", "formula": "Al12Ta18C120H24O75Si120", "method": "Quenched from the melt with the learned potential PET-MAD, and partly relaxed in r²SCAN with the channel's inner planes held. The barriers use this stack's line-up, HSE06 edges for the channel, and dielectric-dependent PBE0 edges for the vibrating glass. The channel is two mirrored halves, whose backs are capped with hydrogen and face each other across a gap.", "check_against_measurements": {"summary": "Barriers for holes were compared with 18 photoemission values from three groups, mostly of simple oxides on GaN. A change of insulator within one group's values was 0.63 eV off, against 1.03 eV for predicting no change, but among the metal oxides alone it was hardly better than predicting no change. Barriers for electrons failed the same check (1.6 eV off, no better than no change), and oxynitrides, the interface's own dipole and the other properties are unchecked.", "properties": {"barrier for holes": {"bar": "missed, with an error in a change of 0.63 eV, where 0.5 was allowed and predicting no change gives 1.03", "least_change_taken_as_resolved": "0.65 eV"}}, "failed": {"barrier for electrons": "an error in a change of 1.63 eV, against a bar of 0.50 and 1.60 for predicting no change"}}, "caveats": ["The hybrid's gaps of these glasses can miss those of real films by about 2 eV either way. Silica's is 9.9 eV against a measured 8.9 (Afanas'ev and Stesmans, 2000), and MgO's barriers on GaN are 2.3 eV for holes and 0.1 for electrons, against a measured 1.2 and 2.8 (Supardan and colleagues, 2019)."], "caution": "Some of these results are doubtful; see the notes after them.", "quench_ps": 13.8, "barriers_ev": {"electrons": 0.69, "holes": 2.538}, "r2scan_gap_at_one_k_point_ev": 2.461, "largest_force_left_ev_angstrom": 0.167, "structure_from_learned_potential": {"lattice_angstrom": [[9.228, 5.328, 0.0], [-9.228, 5.328, 0.0], [0.0, 0.0, 44.031]], "sites_fractional": [["Si", 0.9993, 0.5037, 0.6242], ["Si", 0.1711, 0.8344, 0.6225], ["Si", 0.0009, 0.0043, 0.622], ["Si", 0.1699, 0.3352, 0.6232], ["Si", 0.3304, 0.6653, 0.6231], ["Si", 0.3292, 0.166, 0.623], ["Si", 0.5006, 0.5036, 0.6224], ["Si", 0.6705, 0.8346, 0.624], ["Si", 0.5033, 0.0052, 0.6226], ["Si", 0.6704, 0.3347, 0.622], ["Si", 0.8302, 0.6651, 0.6226], ["Si", 0.8316, 0.1639, 0.6233], ["C", 0.1661, 0.6659, 0.6082], ["C", 0.3348, 0.0019, 0.6083], ["C", 0.1664, 0.169, 0.6073], ["C", 0.3335, 0.5017, 0.608], ["C", 0.5003, 0.8335, 0.6102], ["C", 0.5007, 0.3342, 0.6096], ["C", 0.6671, 0.6685, 0.6079], ["C", 0.8327, 0.0003, 0.6079], ["C", 0.6693, 0.1689, 0.6075], ["C", 0.8347, 0.5018, 0.608], ["C", 0.001, 0.8341, 0.6097], ["C", 0.0, 0.3349, 0.6105], ["Si", 0.1664, 0.6661, 0.5654], ["Si", 0.3335, 0.0004, 0.5655], ["Si", 0.1665, 0.1673, 0.5651], ["Si", 0.3332, 0.5003, 0.5653], ["Si", 0.5, 0.8331, 0.5661], ["Si", 0.5, 0.3334, 0.5658], ["Si", 0.6667, 0.6672, 0.5653], ["Si", 0.8329, 0.0, 0.5653], ["Si", 0.6673, 0.167, 0.5651], ["Si", 0.8338, 0.5003, 0.5653], ["Si", 0.0001, 0.8334, 0.5658], ["Si", 0.9998, 0.3336, 0.5663], ["C", 0.1667, 0.5, 0.551], ["C", 0.3333, 0.8333, 0.551], ["C", 0.1667, 1.0, 0.551], ["C", 0.3333, 0.3333, 0.551], ["C", 0.5, 0.6667, 0.551], ["C", 0.5, 0.1667, 0.551], ["C", 0.6667, 0.5, 0.551], ["C", 0.8333, 0.8333, 0.551], ["C", 0.6667, 1.0, 0.551], ["C", 0.8333, 0.3333, 0.551], ["C", 0.0, 0.6667, 0.551], ["C", 0.0, 0.1667, 0.551], ["Si", 0.1667, 0.5, 0.508], ["Si", 0.3333, 0.8333, 0.508], ["Si", 0.1667, 1.0, 0.508], ["Si", 0.3333, 0.3333, 0.508], ["Si", 0.5, 0.6667, 0.508], ["Si", 0.5, 0.1667, 0.508], ["Si", 0.6667, 0.5, 0.508], ["Si", 0.8333, 0.8333, 0.508], ["Si", 0.6667, 1.0, 0.508], ["Si", 0.8333, 0.3333, 0.508], ["Si", 0.0, 0.6667, 0.508], ["Si", 0.0, 0.1667, 0.508], ["C", 0.1667, 0.6667, 0.4937], ["C", 0.3333, 0.0, 0.4937], ["C", 0.1667, 0.1667, 0.4937], ["C", 0.3333, 0.5, 0.4937], ["C", 0.5, 0.8333, 0.4937], ["C", 0.5, 0.3333, 0.4937], ["C", 0.6667, 0.6667, 0.4937], ["C", 0.8333, 0.0, 0.4937], ["C", 0.6667, 0.1667, 0.4937], ["C", 0.8333, 0.5, 0.4937], ["C", 0.0, 0.8333, 0.4937], ["C", 0.0, 0.3333, 0.4937], ["Si", 0.1667, 0.6667, 0.4508], ["Si", 0.3333, 0.0, 0.4508], ["Si", 0.1667, 0.1667, 0.4508], ["Si", 0.3333, 0.5, 0.4508], ["Si", 0.5, 0.8333, 0.4508], ["Si", 0.5, 0.3333, 0.4508], ["Si", 0.6667, 0.6667, 0.4508], ["Si", 0.8333, 0.0, 0.4508], ["Si", 0.6667, 0.1667, 0.4508], ["Si", 0.8333, 0.5, 0.4508], ["Si", 0.0, 0.8333, 0.4508], ["Si", 0.0, 0.3333, 0.4508], ["C", 1.0, 0.5, 0.4367], ["C", 0.1667, 0.8333, 0.4367], ["C", 0.0, 0.0, 0.4367], ["C", 0.1667, 0.3333, 0.4367], ["C", 0.3333, 0.6667, 0.4367], ["C", 0.3333, 0.1667, 0.4367], ["C", 0.5, 0.5, 0.4367], ["C", 0.6667, 0.8333, 0.4367], ["C", 0.5, 1.0, 0.4367], ["C", 0.6667, 0.3333, 0.4367], ["C", 0.8333, 0.6667, 0.4367], ["C", 0.8333, 0.1667, 0.4367], ["Si", 1.0, 0.5, 0.3936], ["Si", 0.1667, 0.8333, 0.3936], ["Si", 0.0, 0.0, 0.3936], ["Si", 0.1667, 0.3333, 0.3936], ["Si", 0.3333, 0.6667, 0.3936], ["Si", 0.3333, 0.1667, 0.3936], ["Si", 0.5, 0.5, 0.3936], ["Si", 0.6667, 0.8333, 0.3936], ["Si", 0.5, 1.0, 0.3936], ["Si", 0.6667, 0.3333, 0.3936], ["Si", 0.8333, 0.6667, 0.3936], ["Si", 0.8333, 0.1667, 0.3936], ["C", 0.1667, 0.6667, 0.3793], ["C", 0.3333, 0.0, 0.3793], ["C", 0.1667, 0.1667, 0.3793], ["C", 0.3333, 0.5, 0.3793], ["C", 0.5, 0.8333, 0.3793], ["C", 0.5, 0.3333, 0.3793], ["C", 0.6667, 0.6667, 0.3793], ["C", 0.8333, 0.0, 0.3793], ["C", 0.6667, 0.1667, 0.3793], ["C", 0.8333, 0.5, 0.3793], ["C", 0.0, 0.8333, 0.3793], ["C", 0.0, 0.3333, 0.3793], ["H", 0.1667, 0.6667, 0.355], ["H", 0.3333, 0.0, 0.355], ["H", 0.1667, 0.1667, 0.355], ["H", 0.3333, 0.5, 0.355], ["H", 0.5, 0.8333, 0.355], ["H", 0.5, 0.3333, 0.355], ["H", 0.6667, 0.6667, 0.355], ["H", 0.8333, 0.0, 0.355], ["H", 0.6667, 0.1667, 0.355], ["H", 0.8333, 0.5, 0.355], ["H", 0.0, 0.8333, 0.355], ["H", 0.0, 0.3333, 0.355], ["Si", 0.0012, 0.5032, 0.0004], ["Si", 0.1669, 0.8367, 0.9998], ["Si", 0.9954, 0.9998, 0.9991], ["Si", 0.1652, 0.3338, 0.0007], ["Si", 0.3363, 0.6707, 0.0009], ["Si", 0.3333, 0.1697, 0.998], ["Si", 0.4966, 0.4987, 0.0007], ["Si", 0.6655, 0.8351, 0.0007], ["Si", 0.4998, 0.0095, 0.9962], ["Si", 0.6673, 0.3411, 0.0024], ["Si", 0.8307, 0.6681, 0.0001], ["Si", 0.8355, 0.1689, 0.0007], ["C", 0.167, 0.6692, 0.0148], ["C", 0.3339, 0.0041, 0.0129], ["C", 0.1647, 0.1658, 0.0134], ["C", 0.3319, 0.5009, 0.0145], ["C", 0.5014, 0.8415, 0.013], ["C", 0.497, 0.3334, 0.0152], ["C", 0.6639, 0.6664, 0.0145], ["C", 0.8323, 0.0012, 0.0149], ["C", 0.6673, 0.1705, 0.0129], ["C", 0.8367, 0.5054, 0.0148], ["C", 0.9983, 0.835, 0.0134], ["C", 0.0005, 0.3366, 0.0145], ["Si", 0.1666, 0.667, 0.0573], ["Si", 0.3339, 0.0009, 0.0564], ["Si", 0.1664, 0.1661, 0.0567], ["Si", 0.333, 0.5, 0.0573], ["Si", 0.5003, 0.8357, 0.0566], ["Si", 0.4988, 0.3329, 0.0575], ["Si", 0.6661, 0.6664, 0.0572], ["Si", 0.8333, 0.0001, 0.0573], ["Si", 0.666, 0.1663, 0.0567], ["Si", 0.8344, 0.5015, 0.0576], ["Si", 0.9997, 0.8338, 0.0568], ["Si", 0.0004, 0.3341, 0.0574], ["C", 0.1667, 0.5, 0.0714], ["C", 0.3333, 0.8333, 0.0714], ["C", 0.1667, 1.0, 0.0714], ["C", 0.3333, 0.3333, 0.0714], ["C", 0.5, 0.6667, 0.0714], ["C", 0.5, 0.1667, 0.0714], ["C", 0.6667, 0.5, 0.0714], ["C", 0.8333, 0.8333, 0.0714], ["C", 0.6667, 1.0, 0.0714], ["C", 0.8333, 0.3333, 0.0714], ["C", 0.0, 0.6667, 0.0714], ["C", 0.0, 0.1667, 0.0714], ["Si", 0.1667, 0.5, 0.1144], ["Si", 0.3333, 0.8333, 0.1144], ["Si", 0.1667, 1.0, 0.1144], ["Si", 0.3333, 0.3333, 0.1144], ["Si", 0.5, 0.6667, 0.1144], ["Si", 0.5, 0.1667, 0.1144], ["Si", 0.6667, 0.5, 0.1144], ["Si", 0.8333, 0.8333, 0.1144], ["Si", 0.6667, 1.0, 0.1144], ["Si", 0.8333, 0.3333, 0.1144], ["Si", 0.0, 0.6667, 0.1144], ["Si", 0.0, 0.1667, 0.1144], ["C", 0.1667, 0.6667, 0.1287], ["C", 0.3333, 0.0, 0.1287], ["C", 0.1667, 0.1667, 0.1287], ["C", 0.3333, 0.5, 0.1287], ["C", 0.5, 0.8333, 0.1287], ["C", 0.5, 0.3333, 0.1287], ["C", 0.6667, 0.6667, 0.1287], ["C", 0.8333, 0.0, 0.1287], ["C", 0.6667, 0.1667, 0.1287], ["C", 0.8333, 0.5, 0.1287], ["C", 0.0, 0.8333, 0.1287], ["C", 0.0, 0.3333, 0.1287], ["Si", 0.1667, 0.6667, 0.1716], ["Si", 0.3333, 0.0, 0.1716], ["Si", 0.1667, 0.1667, 0.1716], ["Si", 0.3333, 0.5, 0.1716], ["Si", 0.5, 0.8333, 0.1716], ["Si", 0.5, 0.3333, 0.1716], ["Si", 0.6667, 0.6667, 0.1716], ["Si", 0.8333, 0.0, 0.1716], ["Si", 0.6667, 0.1667, 0.1716], ["Si", 0.8333, 0.5, 0.1716], ["Si", 0.0, 0.8333, 0.1716], ["Si", 0.0, 0.3333, 0.1716], ["C", 1.0, 0.5, 0.1857], ["C", 0.1667, 0.8333, 0.1857], ["C", 0.0, 0.0, 0.1857], ["C", 0.1667, 0.3333, 0.1857], ["C", 0.3333, 0.6667, 0.1857], ["C", 0.3333, 0.1667, 0.1857], ["C", 0.5, 0.5, 0.1857], ["C", 0.6667, 0.8333, 0.1857], ["C", 0.5, 1.0, 0.1857], ["C", 0.6667, 0.3333, 0.1857], ["C", 0.8333, 0.6667, 0.1857], ["C", 0.8333, 0.1667, 0.1857], ["Si", 1.0, 0.5, 0.2287], ["Si", 0.1667, 0.8333, 0.2287], ["Si", 0.0, 0.0, 0.2287], ["Si", 0.1667, 0.3333, 0.2287], ["Si", 0.3333, 0.6667, 0.2287], ["Si", 0.3333, 0.1667, 0.2287], ["Si", 0.5, 0.5, 0.2287], ["Si", 0.6667, 0.8333, 0.2287], ["Si", 0.5, 1.0, 0.2287], ["Si", 0.6667, 0.3333, 0.2287], ["Si", 0.8333, 0.6667, 0.2287], ["Si", 0.8333, 0.1667, 0.2287], ["C", 0.1667, 0.6667, 0.2431], ["C", 0.3333, 0.0, 0.2431], ["C", 0.1667, 0.1667, 0.2431], ["C", 0.3333, 0.5, 0.2431], ["C", 0.5, 0.8333, 0.2431], ["C", 0.5, 0.3333, 0.2431], ["C", 0.6667, 0.6667, 0.2431], ["C", 0.8333, 0.0, 0.2431], ["C", 0.6667, 0.1667, 0.2431], ["C", 0.8333, 0.5, 0.2431], ["C", 0.0, 0.8333, 0.2431], ["C", 0.0, 0.3333, 0.2431], ["H", 0.1667, 0.6667, 0.2674], ["H", 0.3333, 0.0, 0.2674], ["H", 0.1667, 0.1667, 0.2674], ["H", 0.3333, 0.5, 0.2674], ["H", 0.5, 0.8333, 0.2674], ["H", 0.5, 0.3333, 0.2674], ["H", 0.6667, 0.6667, 0.2674], ["H", 0.8333, 0.0, 0.2674], ["H", 0.6667, 0.1667, 0.2674], ["H", 0.8333, 0.5, 0.2674], ["H", 0.0, 0.8333, 0.2674], ["H", 0.0, 0.3333, 0.2674], ["O", 0.087, 0.7287, 0.8689], ["O", 0.9706, 0.3134, 0.9109], ["O", 0.996, 0.8385, 0.7585], ["Ta", 0.2417, 0.544, 0.7686], ["O", 0.0646, 0.8231, 0.8184], ["O", 0.5904, 0.8415, 0.8272], ["Al", 0.7059, 0.4216, 0.7391], ["O", 0.9473, 0.8319, 0.9054], ["O", 0.1558, 0.6156, 0.9135], ["Ta", 0.6863, 0.4799, 0.9308], ["O", 0.8118, 0.5215, 0.7711], ["Ta", 0.7534, 0.5292, 0.8099], ["O", 0.3072, 0.0303, 0.7688], ["O", 0.1561, 0.1945, 0.9138], ["Ta", 0.6604, 0.1671, 0.6883], ["O", 0.8327, 0.837, 0.7053], ["O", 0.2948, 0.8361, 0.7187], ["O", 0.1909, 0.3433, 0.6602], ["O", 0.3642, 0.5545, 0.8044], ["Al", 0.8315, 0.5096, 0.6839], ["O", 0.3125, 0.3333, 0.709], ["O", 0.6924, 0.8365, 0.6611], ["O", 0.6742, 0.3753, 0.9665], ["O", 0.3334, 0.1009, 0.8898], ["O", 0.5012, 0.134, 0.7109], ["O", 0.326, 0.488, 0.9101], ["Ta", 0.5723, 0.7437, 0.7901], ["O", 0.4885, 0.3418, 0.9149], ["Ta", 0.119, 0.6567, 0.8294], ["O", 0.8615, 0.5378, 0.9119], ["O", 0.6674, 0.6437, 0.9158], ["O", 0.2799, 0.3346, 0.854], ["O", 0.4276, 0.7006, 0.7591], ["O", 0.5023, 0.5248, 0.6593], ["O", 0.706, 0.5357, 0.7097], ["O", 0.8517, 0.1926, 0.7694], ["Ta", 0.3487, 0.508, 0.6906], ["O", 0.1618, 0.3216, 0.963], ["Al", 0.838, 0.9976, 0.686], ["Al", 0.2884, 0.6078, 0.8908], ["O", 0.8576, 0.1744, 0.9641], ["O", 0.0918, 0.3778, 0.8066], ["O", 0.9943, 0.5228, 0.6618], ["O", 0.3319, 0.6739, 0.9642], ["O", 0.3214, 0.12, 0.8214], ["O", 0.2212, 0.5598, 0.7151], ["O", 0.8151, 0.1434, 0.6607], ["O", 0.1569, 0.6474, 0.7868], ["O", 0.5232, 0.0301, 0.659], ["O", 0.4443, 0.7614, 0.8808], ["Ta", 0.2526, 0.15, 0.8584], ["O", 0.5635, 0.29, 0.7624], ["O", 0.7963, 0.672, 0.8463], ["O", 0.6768, 0.2812, 0.9165], ["Ta", 0.9674, 0.8047, 0.8646], ["O", 0.3099, 0.6488, 0.6611], ["Al", 0.6832, 0.6741, 0.6879], ["Ta", 0.1658, 0.1557, 0.6903], ["O", 0.7105, 0.8928, 0.768], ["O", 0.6942, 0.3388, 0.6594], ["O", 0.1875, 0.8232, 0.6593], ["O", 0.3172, 0.8372, 0.8348], ["O", 0.808, 0.6429, 0.6597], ["O", 0.1696, 0.8268, 0.9629], ["O", 0.6756, 0.8307, 0.9639], ["Ta", 0.3269, 0.349, 0.9341], ["O", 0.6513, 0.6262, 0.7954], ["O", 0.3403, 0.1838, 0.9609], ["O", 0.5712, 0.0898, 0.8261], ["O", 0.9733, 0.9907, 0.9616], ["O", 0.1506, 0.9953, 0.7112], ["Ta", 0.4939, 0.1332, 0.9203], ["O", 0.9988, 0.0216, 0.6588], ["O", 0.5248, 0.027, 0.891], ["O", 0.6032, 0.3484, 0.8193], ["Al", 0.235, 0.4385, 0.8312], ["O", 0.9211, 0.5263, 0.8276], ["Ta", 0.801, 0.8205, 0.9339], ["Al", 0.9751, 0.4713, 0.9211], ["O", 0.5188, 0.64, 0.7079], ["O", 0.7849, 0.352, 0.7117], ["Al", 0.1876, 0.6843, 0.9501], ["Al", 0.0225, 0.2373, 0.7788], ["Ta", 0.4944, 0.9139, 0.8528], ["O", 0.4999, 0.0379, 0.9587], ["O", 0.0571, 0.0127, 0.8563], ["Al", 0.7108, 0.0465, 0.7531], ["O", 0.1957, 0.552, 0.8545], ["O", 0.9981, 0.674, 0.7066], ["O", 0.1678, 0.3579, 0.7548], ["O", 0.8164, 0.6675, 0.9623], ["Al", 0.3985, 0.0007, 0.737], ["Ta", 0.1782, 0.6969, 0.6912], ["Ta", 0.9758, 0.1654, 0.9317], ["O", 0.9957, 0.1352, 0.7065], ["Al", 0.9845, 0.8321, 0.7184], ["O", 0.0639, 0.0999, 0.7907], ["Ta", 0.1174, 0.9618, 0.7865], ["Ta", 0.4994, 0.1595, 0.795], ["O", 0.538, 0.0305, 0.7651], ["O", 0.8294, 0.9953, 0.9136], ["O", 0.3031, 0.1567, 0.6591], ["O", 0.481, 0.4838, 0.9636], ["O", 0.7071, 0.0401, 0.712], ["O", 0.0164, 0.5176, 0.9623]]}, "structure_after_r2scan": {"lattice_angstrom": [[9.228, 5.328, 0.0], [-9.228, 5.328, 0.0], [0.0, 0.0, 44.031]], "sites_fractional": [["Si", 0.9991, 0.5014, 0.6237], ["Si", 0.1712, 0.8323, 0.6223], ["Si", 0.0011, 0.0023, 0.6217], ["Si", 0.1702, 0.3333, 0.6228], ["Si", 0.3304, 0.6633, 0.6227], ["Si", 0.3288, 0.1634, 0.6227], ["Si", 0.5007, 0.5017, 0.622], ["Si", 0.6709, 0.8326, 0.6237], ["Si", 0.5032, 0.0034, 0.6222], ["Si", 0.6701, 0.3323, 0.6218], ["Si", 0.8298, 0.6626, 0.6224], ["Si", 0.8318, 0.1617, 0.6229], ["C", 0.1661, 0.6642, 0.608], ["C", 0.3347, 0.9999, 0.6082], ["C", 0.1665, 0.1672, 0.6072], ["C", 0.3337, 0.5001, 0.6079], ["C", 0.5005, 0.832, 0.6103], ["C", 0.5005, 0.3322, 0.6097], ["C", 0.6671, 0.6666, 0.6077], ["C", 0.8331, 0.9985, 0.6077], ["C", 0.6694, 0.167, 0.6073], ["C", 0.8344, 0.4997, 0.6078], ["C", 0.0009, 0.8321, 0.6098], ["C", 0.0002, 0.333, 0.6105], ["Si", 0.1663, 0.6658, 0.5653], ["Si", 0.3335, 0.0, 0.5654], ["Si", 0.1665, 0.1669, 0.565], ["Si", 0.3332, 0.5, 0.5652], ["Si", 0.5001, 0.8328, 0.566], ["Si", 0.5, 0.333, 0.5658], ["Si", 0.6668, 0.6669, 0.5652], ["Si", 0.833, 0.9997, 0.5652], ["Si", 0.6673, 0.1668, 0.565], ["Si", 0.8337, 0.4999, 0.5652], ["Si", 0.0001, 0.833, 0.5658], ["Si", 0.9999, 0.3332, 0.5661], ["C", 0.1667, 0.5, 0.551], ["C", 0.3333, 0.8333, 0.551], ["C", 0.1667, 1.0, 0.551], ["C", 0.3333, 0.3333, 0.551], ["C", 0.5, 0.6667, 0.551], ["C", 0.5, 0.1667, 0.551], ["C", 0.6667, 0.5, 0.551], ["C", 0.8333, 0.8333, 0.551], ["C", 0.6667, 1.0, 0.551], ["C", 0.8333, 0.3333, 0.551], ["C", 0.0, 0.6667, 0.551], ["C", 0.0, 0.1667, 0.551], ["Si", 0.1667, 0.5, 0.508], ["Si", 0.3333, 0.8333, 0.508], ["Si", 0.1667, 1.0, 0.508], ["Si", 0.3333, 0.3333, 0.508], ["Si", 0.5, 0.6667, 0.508], ["Si", 0.5, 0.1667, 0.508], ["Si", 0.6667, 0.5, 0.508], ["Si", 0.8333, 0.8333, 0.508], ["Si", 0.6667, 1.0, 0.508], ["Si", 0.8333, 0.3333, 0.508], ["Si", 0.0, 0.6667, 0.508], ["Si", 0.0, 0.1667, 0.508], ["C", 0.1667, 0.6667, 0.4937], ["C", 0.3333, 0.0, 0.4937], ["C", 0.1667, 0.1667, 0.4937], ["C", 0.3333, 0.5, 0.4937], ["C", 0.5, 0.8333, 0.4937], ["C", 0.5, 0.3333, 0.4937], ["C", 0.6667, 0.6667, 0.4937], ["C", 0.8333, 0.0, 0.4937], ["C", 0.6667, 0.1667, 0.4937], ["C", 0.8333, 0.5, 0.4937], ["C", 0.0, 0.8333, 0.4937], ["C", 0.0, 0.3333, 0.4937], ["Si", 0.1667, 0.6667, 0.4508], ["Si", 0.3333, 0.0, 0.4508], ["Si", 0.1667, 0.1667, 0.4508], ["Si", 0.3333, 0.5, 0.4508], ["Si", 0.5, 0.8333, 0.4508], ["Si", 0.5, 0.3333, 0.4508], ["Si", 0.6667, 0.6667, 0.4508], ["Si", 0.8333, 0.0, 0.4508], ["Si", 0.6667, 0.1667, 0.4508], ["Si", 0.8333, 0.5, 0.4508], ["Si", 0.0, 0.8333, 0.4508], ["Si", 0.0, 0.3333, 0.4508], ["C", 1.0, 0.5, 0.4367], ["C", 0.1667, 0.8333, 0.4367], ["C", 0.0, 0.0, 0.4367], ["C", 0.1667, 0.3333, 0.4367], ["C", 0.3333, 0.6667, 0.4367], ["C", 0.3333, 0.1667, 0.4367], ["C", 0.5, 0.5, 0.4367], ["C", 0.6667, 0.8333, 0.4367], ["C", 0.5, 1.0, 0.4367], ["C", 0.6667, 0.3333, 0.4367], ["C", 0.8333, 0.6667, 0.4367], ["C", 0.8333, 0.1667, 0.4367], ["Si", 1.0, 0.5, 0.3936], ["Si", 0.1667, 0.8333, 0.3936], ["Si", 0.0, 0.0, 0.3936], ["Si", 0.1667, 0.3333, 0.3936], ["Si", 0.3333, 0.6667, 0.3936], ["Si", 0.3333, 0.1667, 0.3936], ["Si", 0.5, 0.5, 0.3936], ["Si", 0.6667, 0.8333, 0.3936], ["Si", 0.5, 1.0, 0.3936], ["Si", 0.6667, 0.3333, 0.3936], ["Si", 0.8333, 0.6667, 0.3936], ["Si", 0.8333, 0.1667, 0.3936], ["C", 0.1667, 0.6667, 0.3793], ["C", 0.3333, 0.0, 0.3793], ["C", 0.1667, 0.1667, 0.3793], ["C", 0.3333, 0.5, 0.3793], ["C", 0.5, 0.8333, 0.3793], ["C", 0.5, 0.3333, 0.3793], ["C", 0.6667, 0.6667, 0.3793], ["C", 0.8333, 0.0, 0.3793], ["C", 0.6667, 0.1667, 0.3793], ["C", 0.8333, 0.5, 0.3793], ["C", 0.0, 0.8333, 0.3793], ["C", 0.0, 0.3333, 0.3793], ["H", 0.1667, 0.6667, 0.355], ["H", 0.3333, 0.0, 0.355], ["H", 0.1667, 0.1667, 0.355], ["H", 0.3333, 0.5, 0.355], ["H", 0.5, 0.8333, 0.355], ["H", 0.5, 0.3333, 0.355], ["H", 0.6667, 0.6667, 0.355], ["H", 0.8333, 0.0, 0.355], ["H", 0.6667, 0.1667, 0.355], ["H", 0.8333, 0.5, 0.355], ["H", 0.0, 0.8333, 0.355], ["H", 0.0, 0.3333, 0.355], ["Si", 0.0002, 0.5006, 0.0005], ["Si", 0.1664, 0.8346, 0.9994], ["Si", 0.9951, 0.9978, 0.9993], ["Si", 0.1643, 0.3316, 0.0006], ["Si", 0.3354, 0.6683, 0.0005], ["Si", 0.3322, 0.1676, 0.9984], ["Si", 0.496, 0.4969, 0.0005], ["Si", 0.6649, 0.8331, 0.0004], ["Si", 0.4991, 0.0067, 0.9963], ["Si", 0.6664, 0.3385, 0.0022], ["Si", 0.8303, 0.6659, 0.0002], ["Si", 0.8347, 0.1669, 0.0004], ["C", 0.1663, 0.6673, 0.0146], ["C", 0.333, 0.0018, 0.0128], ["C", 0.1639, 0.1644, 0.0135], ["C", 0.3313, 0.4992, 0.0143], ["C", 0.5007, 0.839, 0.0128], ["C", 0.497, 0.3321, 0.0151], ["C", 0.6635, 0.6648, 0.0143], ["C", 0.8314, 0.9994, 0.0147], ["C", 0.6667, 0.1686, 0.0127], ["C", 0.8356, 0.5031, 0.0147], ["C", 0.9982, 0.8332, 0.0132], ["C", 0.9998, 0.3345, 0.0143], ["Si", 0.1665, 0.6667, 0.0572], ["Si", 0.3337, 0.0005, 0.0563], ["Si", 0.1661, 0.1657, 0.0568], ["Si", 0.3328, 0.4996, 0.0572], ["Si", 0.5002, 0.8353, 0.0565], ["Si", 0.4988, 0.3327, 0.0574], ["Si", 0.666, 0.666, 0.0572], ["Si", 0.8331, 0.9998, 0.0572], ["Si", 0.666, 0.1661, 0.0566], ["Si", 0.8343, 0.5011, 0.0575], ["Si", 0.9997, 0.8334, 0.0568], ["Si", 0.0002, 0.3338, 0.0573], ["C", 0.1667, 0.5, 0.0714], ["C", 0.3333, 0.8333, 0.0714], ["C", 0.1667, 1.0, 0.0714], ["C", 0.3333, 0.3333, 0.0714], ["C", 0.5, 0.6667, 0.0714], ["C", 0.5, 0.1667, 0.0714], ["C", 0.6667, 0.5, 0.0714], ["C", 0.8333, 0.8333, 0.0714], ["C", 0.6667, 1.0, 0.0714], ["C", 0.8333, 0.3333, 0.0714], ["C", 0.0, 0.6667, 0.0714], ["C", 0.0, 0.1667, 0.0714], ["Si", 0.1667, 0.5, 0.1144], ["Si", 0.3333, 0.8333, 0.1144], ["Si", 0.1667, 1.0, 0.1144], ["Si", 0.3333, 0.3333, 0.1144], ["Si", 0.5, 0.6667, 0.1144], ["Si", 0.5, 0.1667, 0.1144], ["Si", 0.6667, 0.5, 0.1144], ["Si", 0.8333, 0.8333, 0.1144], ["Si", 0.6667, 1.0, 0.1144], ["Si", 0.8333, 0.3333, 0.1144], ["Si", 0.0, 0.6667, 0.1144], ["Si", 0.0, 0.1667, 0.1144], ["C", 0.1667, 0.6667, 0.1287], ["C", 0.3333, 0.0, 0.1287], ["C", 0.1667, 0.1667, 0.1287], ["C", 0.3333, 0.5, 0.1287], ["C", 0.5, 0.8333, 0.1287], ["C", 0.5, 0.3333, 0.1287], ["C", 0.6667, 0.6667, 0.1287], ["C", 0.8333, 0.0, 0.1287], ["C", 0.6667, 0.1667, 0.1287], ["C", 0.8333, 0.5, 0.1287], ["C", 0.0, 0.8333, 0.1287], ["C", 0.0, 0.3333, 0.1287], ["Si", 0.1667, 0.6667, 0.1716], ["Si", 0.3333, 0.0, 0.1716], ["Si", 0.1667, 0.1667, 0.1716], ["Si", 0.3333, 0.5, 0.1716], ["Si", 0.5, 0.8333, 0.1716], ["Si", 0.5, 0.3333, 0.1716], ["Si", 0.6667, 0.6667, 0.1716], ["Si", 0.8333, 0.0, 0.1716], ["Si", 0.6667, 0.1667, 0.1716], ["Si", 0.8333, 0.5, 0.1716], ["Si", 0.0, 0.8333, 0.1716], ["Si", 0.0, 0.3333, 0.1716], ["C", 1.0, 0.5, 0.1857], ["C", 0.1667, 0.8333, 0.1857], ["C", 0.0, 0.0, 0.1857], ["C", 0.1667, 0.3333, 0.1857], ["C", 0.3333, 0.6667, 0.1857], ["C", 0.3333, 0.1667, 0.1857], ["C", 0.5, 0.5, 0.1857], ["C", 0.6667, 0.8333, 0.1857], ["C", 0.5, 1.0, 0.1857], ["C", 0.6667, 0.3333, 0.1857], ["C", 0.8333, 0.6667, 0.1857], ["C", 0.8333, 0.1667, 0.1857], ["Si", 1.0, 0.5, 0.2287], ["Si", 0.1667, 0.8333, 0.2287], ["Si", 0.0, 0.0, 0.2287], ["Si", 0.1667, 0.3333, 0.2287], ["Si", 0.3333, 0.6667, 0.2287], ["Si", 0.3333, 0.1667, 0.2287], ["Si", 0.5, 0.5, 0.2287], ["Si", 0.6667, 0.8333, 0.2287], ["Si", 0.5, 1.0, 0.2287], ["Si", 0.6667, 0.3333, 0.2287], ["Si", 0.8333, 0.6667, 0.2287], ["Si", 0.8333, 0.1667, 0.2287], ["C", 0.1667, 0.6667, 0.2431], ["C", 0.3333, 0.0, 0.2431], ["C", 0.1667, 0.1667, 0.2431], ["C", 0.3333, 0.5, 0.2431], ["C", 0.5, 0.8333, 0.2431], ["C", 0.5, 0.3333, 0.2431], ["C", 0.6667, 0.6667, 0.2431], ["C", 0.8333, 0.0, 0.2431], ["C", 0.6667, 0.1667, 0.2431], ["C", 0.8333, 0.5, 0.2431], ["C", 0.0, 0.8333, 0.2431], ["C", 0.0, 0.3333, 0.2431], ["H", 0.1667, 0.6667, 0.2674], ["H", 0.3333, 0.0, 0.2674], ["H", 0.1667, 0.1667, 0.2674], ["H", 0.3333, 0.5, 0.2674], ["H", 0.5, 0.8333, 0.2674], ["H", 0.5, 0.3333, 0.2674], ["H", 0.6667, 0.6667, 0.2674], ["H", 0.8333, 0.0, 0.2674], ["H", 0.6667, 0.1667, 0.2674], ["H", 0.8333, 0.5, 0.2674], ["H", 0.0, 0.8333, 0.2674], ["H", 0.0, 0.3333, 0.2674], ["O", 0.0849, 0.7156, 0.8683], ["O", 0.9729, 0.3069, 0.9106], ["O", 0.0008, 0.8346, 0.7583], ["Ta", 0.2372, 0.5334, 0.7675], ["O", 0.0615, 0.8079, 0.8179], ["O", 0.588, 0.8284, 0.8266], ["Al", 0.7055, 0.4133, 0.7388], ["O", 0.9474, 0.8221, 0.9057], ["O", 0.1541, 0.6073, 0.9135], ["Ta", 0.686, 0.4736, 0.9306], ["O", 0.8115, 0.5104, 0.7711], ["Ta", 0.7524, 0.5168, 0.8101], ["O", 0.3067, 0.0191, 0.7685], ["O", 0.1566, 0.1861, 0.9137], ["Ta", 0.662, 0.1618, 0.6879], ["O", 0.8335, 0.8311, 0.7049], ["O", 0.2948, 0.8279, 0.718], ["O", 0.1926, 0.3402, 0.66], ["O", 0.3615, 0.5463, 0.8038], ["Al", 0.8306, 0.5045, 0.6837], ["O", 0.3147, 0.3297, 0.7087], ["O", 0.6945, 0.8333, 0.6608], ["O", 0.673, 0.3686, 0.966], ["O", 0.337, 0.093, 0.8893], ["O", 0.5042, 0.1258, 0.7113], ["O", 0.3253, 0.4783, 0.9096], ["Ta", 0.5679, 0.728, 0.7896], ["O", 0.4889, 0.3348, 0.9147], ["Ta", 0.1165, 0.6436, 0.8286], ["O", 0.8606, 0.5303, 0.9115], ["O", 0.6685, 0.6382, 0.9156], ["O", 0.2795, 0.324, 0.8525], ["O", 0.4247, 0.6859, 0.7581], ["O", 0.5027, 0.522, 0.6591], ["O", 0.7039, 0.528, 0.7097], ["O", 0.8503, 0.1771, 0.7691], ["Ta", 0.3483, 0.5033, 0.6902], ["O", 0.1602, 0.3169, 0.9627], ["Al", 0.8382, 0.9921, 0.6855], ["Al", 0.2846, 0.5966, 0.8909], ["O", 0.8561, 0.1702, 0.9637], ["O", 0.091, 0.3723, 0.8056], ["O", 0.9943, 0.5199, 0.6615], ["O", 0.3301, 0.67, 0.9639], ["O", 0.3187, 0.1065, 0.821], ["O", 0.2158, 0.5495, 0.7147], ["O", 0.8147, 0.1388, 0.6604], ["O", 0.1539, 0.6388, 0.7859], ["O", 0.5237, 0.0283, 0.6587], ["O", 0.4401, 0.75, 0.8802], ["Ta", 0.2522, 0.1405, 0.8584], ["O", 0.5641, 0.2777, 0.7621], ["O", 0.7963, 0.6599, 0.8463], ["O", 0.6776, 0.2739, 0.9152], ["Ta", 0.9666, 0.7927, 0.865], ["O", 0.3074, 0.6434, 0.6609], ["Al", 0.6826, 0.6686, 0.6874], ["Ta", 0.1663, 0.1514, 0.69], ["O", 0.7046, 0.8766, 0.767], ["O", 0.6954, 0.3345, 0.6593], ["O", 0.1878, 0.8197, 0.6591], ["O", 0.3167, 0.8246, 0.8338], ["O", 0.8059, 0.637, 0.6595], ["O", 0.1683, 0.8226, 0.9625], ["O", 0.6747, 0.8266, 0.9634], ["Ta", 0.3268, 0.3413, 0.9345], ["O", 0.6485, 0.6116, 0.7947], ["O", 0.3361, 0.1805, 0.9612], ["O", 0.5711, 0.0779, 0.8255], ["O", 0.9746, 0.9877, 0.9616], ["O", 0.1513, 0.9902, 0.7107], ["Ta", 0.4967, 0.1237, 0.9197], ["O", 0.9992, 0.0195, 0.6586], ["O", 0.5264, 0.0163, 0.8909], ["O", 0.6024, 0.3355, 0.819], ["Al", 0.2333, 0.4292, 0.8306], ["O", 0.9193, 0.5111, 0.8274], ["Ta", 0.8016, 0.8145, 0.9343], ["Al", 0.9734, 0.4626, 0.9214], ["O", 0.5188, 0.6368, 0.7072], ["O", 0.7871, 0.3473, 0.7114], ["Al", 0.1851, 0.6793, 0.95], ["Al", 0.022, 0.2269, 0.7787], ["Ta", 0.4935, 0.9012, 0.8522], ["O", 0.4997, 0.0325, 0.9585], ["O", 0.0585, 0.001, 0.8558], ["Al", 0.7086, 0.0327, 0.7525], ["O", 0.1937, 0.5406, 0.8543], ["O", 0.9963, 0.6683, 0.7063], ["O", 0.1675, 0.3466, 0.7545], ["O", 0.8173, 0.6632, 0.9621], ["Al", 0.3978, 0.9907, 0.7367], ["Ta", 0.1762, 0.6902, 0.6904], ["Ta", 0.9771, 0.1595, 0.9321], ["O", 0.9961, 0.1306, 0.7062], ["Al", 0.9857, 0.8274, 0.7183], ["O", 0.066, 0.0921, 0.7909], ["Ta", 0.1194, 0.9536, 0.7872], ["Ta", 0.4988, 0.147, 0.7946], ["O", 0.5366, 0.0175, 0.7646], ["O", 0.833, 0.9892, 0.9133], ["O", 0.3022, 0.1519, 0.6589], ["O", 0.4801, 0.48, 0.9633], ["O", 0.7075, 0.0317, 0.7115], ["O", 0.0146, 0.5131, 0.9622]]}, "definitions": "The barrier for holes is the channel's valence edge less the insulator's, and that for electrons is the insulator's conduction edge less the channel's. By our own rule, the glass's valence edge passes over one filled level for every 20 anions, which in oxides usually puts it 0.2 to 0.7 eV under the highest, and with nitrogen can put it further. Its conduction edge passes over up to as many empty levels that are spread over fewer than ten atoms.", "notes_on_the_results": {"known_limit": "Against 12 measured cases on GaN and SiC, ten of this method's conduction edges were within about 0.8 eV, as often high as low. MgO's was about 3 eV too low, and that of an oxide of Al and Ti 1.5 eV too high. So a change in the barrier for electrons between insulators was no better than predicting none. "}, "run_times": ["r²SCAN and HSE06 on the channel's crystal (8 atoms): 8 s on 16 vCPUs (Intel Xeon).", "melt, quench and vibrations of the glass with PET-MAD, 6 runs (105 atoms): 1,544 to 1,998 s each on 4 vCPUs (AMD EPYC, Intel Xeon).", "r²SCAN relaxation of the glass in the DFT code, 6 runs (105 atoms): 143 to 488 s each on 16 vCPUs (AMD EPYC).", "levels of the glass in the DFT code, once with HSE06 and twice with dielectric-dependent PBE0, 6 runs (105 atoms): 181 to 343 s each on 16 vCPUs (AMD EPYC).", "melt and quench of the insulator on the channel with PET-MAD, 10 runs (273 atoms): 668 to 1,260 s each on 16 vCPUs (AMD EPYC, Intel Xeon).", "r²SCAN relaxation of the stack in the DFT code, 10 runs (369 atoms): 158 to 408 s each on 16 vCPUs (AMD EPYC, Intel Xeon)."]}